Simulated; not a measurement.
{"formula": "C11H14Ag2I3NS2", "space_group": "P-1", "property": "relaxed structure and formation energy", "method": {"name": "r²SCAN+rVV10", "program": "dft", "known_error": "On molecular and organic crystals with hydrogen in our tests, none with a Hubbard U, it put 14 formation energies 0.1 eV per atom below their measured enthalpies, and made volumes 5% too small, on average. Its competing phases and elements may have used any of our builds. Put on one zero, their energies agreed within 0.13 meV per atom in nine of ten, but about one magnetic run in fifty ended in another state."}, "notes": ["The values with spin–orbit coupling rest on a further run, with no atom moved. All the others leave it out.", "The hull is built from a list of measured and predicted phases of these elements, in the same method. Most of those were relaxed by a learned potential and then loosely by DFT, which in a few left the potential's cell as it was.", "In our tests the cohesive energies of 22 transition metals missed by 0.4 eV per atom on average, and a compound carries its elements' errors in proportion.", "The formation energy leaves out zero-point energy, which matters with so much hydrogen.", "An organic compound can lie far above the hull and still keep, since its bonds change only over high barriers.", "The groups are judged by their atoms' distances, and leave out bonds to metals.", "A label such as Ag1 counts that element's sites, in the structure's order.", "The formation energy is relative to fcc Ag, graphite, N₂ molecules, H₂ molecules, orthorhombic S₈ and solid I₂.", "Our list of phases has no other structure of this formula, so none was compared.", "r²SCAN+rVV10 puts Cu's and Ag's filled d levels too high, so such a compound's gap is typically 0.6 to 1.1 eV too narrow, and can close.", "With spin–orbit coupling a gap in r²SCAN+rVV10 is usually too narrow, so it needn't be nearer the real one than the gap without."], "caution": "Some of these results are doubtful; see the notes after them.", "values": {"formation_energy_eV_per_atom": -0.105, "energy_above_hull_meV_per_atom": 116, "cohesive_energy_eV_per_atom": 4.32, "band_gap_eV": 2.27, "gap_is_direct": false, "least_direct_gap_eV": 2.29, "density_g_per_cm3": 3.06, "volume_Å3_per_atom": 13.51, "magnetic_order": "none", "formation_energy_with_spin_orbit_eV_per_atom": -0.103, "band_gap_with_spin_orbit_eV": 2.11, "least_direct_gap_with_spin_orbit_eV": 2.13, "covalent_groups_of_non_metals_per_formula_unit": {"C11H14NS2": 1}, "dimensions_of_bonding": 1, "is_polar": false, "nearest_neighbours_Å": {"C–H": 1.08, "C–N": 1.34, "C–C": 1.39, "C–S": 1.71, "Ag–I": 2.81}, "neighbours": {"Ag1": "4 I at 2.81 to 3.04 Å and 3 Ag (1 at 2.89, 1 at 2.92 and 1 at 3.04 Å) [AgI₄, with angles of 93 to 130°]", "Ag2": "4 I at 2.81 to 2.94 Å and 2 Ag at 2.92 and 3.04 Å [AgI₄, with angles of 95 to 133°]", "C1, C2, C3 and C4": "1 H at 1.08 Å and 2 C at 1.39 to 1.40 Å (C–C–C 117 to 121°)", "C5 and C6": "3 H at 1.09 Å and 1 C at 1.52 Å", "C7": "2 C at 1.39 and 1.40 Å (121° apart) and 1 S at 1.74 Å", "C8": "1 N at 1.39 Å and 2 C at 1.39 and 1.40 Å", "C9": "2 H at 1.09 Å (107° apart), 1 C at 1.52 Å and 1 S at 1.82 Å (C–C–S 114°)", "C10": "2 H at 1.09 Å (107° apart), 1 N at 1.47 Å and 1 C at 1.52 Å (N–C–C 111°)", "C11": "1 N at 1.34 Å and 2 S at 1.71 and 1.72 Å", "N": "3 C (1 at 1.34, 1 at 1.39 and 1 at 1.47 Å)", "H1, H2, H3, H4, H5, H6, H7, H8, H9, H10, H11, H12, H13 and H14": "1 C at 1.08 to 1.09 Å", "S1 and S2": "2 C at 1.71 to 1.82 Å (91 to 102° apart)", "I1": "3 Ag (1 at 2.91, 1 at 2.94 and 1 at 3.04 Å)", "I2": "2 Ag at 2.81 Å (63° apart)", "I3": "3 Ag (1 at 2.84, 1 at 2.89 and 1 at 2.91 Å)"}, "lowest_mixture_of_other_formulas": [{"formula": "CH4", "space_group": "I-43m", "share_of_atoms": 0.379, "formation_energy_eV_per_atom": -0.258, "structure_is_from": "the Materials Project"}, {"formula": "C", "share_of_atoms": 0.258}, {"formula": "NH4I", "space_group": "P4/nmm", "share_of_atoms": 0.182, "formation_energy_eV_per_atom": -0.499, "structure_is_from": "the Materials Project"}, {"formula": "AgI", "space_group": "P6_3mc", "share_of_atoms": 0.121, "formation_energy_eV_per_atom": -0.269, "structure_is_from": "the Materials Project"}, {"formula": "S", "share_of_atoms": 0.061}], "energy_above_that_mixture_meV_per_atom": 116}, "structure": {"cell": {"a": 8.026, "b": 9.475, "c": 12.316, "alpha": 104.21, "beta": 99.93, "gamma": 91.82}, "sites": [["Ag", "2i", 0.0912, 0.4582, 0.0978], ["Ag", "2i", 0.2743, 0.5251, 0.918], ["C", "2i", 0.143, 0.1765, 0.477], ["C", "2i", 0.1564, 0.0562, 0.3876], ["C", "2i", 0.2095, 0.1793, 0.5894], ["C", "2i", 0.2381, 0.9357, 0.4075], ["C", "2i", 0.2534, 0.5877, 0.4557], ["C", "2i", 0.267, 0.0324, 0.0836], ["C", "2i", 0.2906, 0.0583, 0.6098], ["C", "2i", 0.3059, 0.9386, 0.52], ["C", "2i", 0.4091, 0.1525, 0.1136], ["C", "2i", 0.413, 0.6896, 0.4813], ["C", "2i", 0.4438, 0.8624, 0.6719], ["N", "2i", 0.3933, 0.8305, 0.5584], ["H", "2i", 0.0789, 0.2688, 0.4576], ["H", "2i", 0.101, 0.0566, 0.301], ["H", "2i", 0.1447, 0.6354, 0.416], ["H", "2i", 0.1489, 0.077, 0.1032], ["H", "2i", 0.1982, 0.2716, 0.6591], ["H", "2i", 0.246, 0.8424, 0.3375], ["H", "2i", 0.2252, 0.5638, 0.5333], ["H", "2i", 0.2449, 0.9815, -0.008], ["H", "2i", 0.269, 0.4859, 0.395], ["H", "2i", 0.2951, 0.9465, 0.1275], ["H", "2i", 0.3764, 0.2377, 0.0694], ["H", "2i", 0.4431, 0.7119, 0.4038], ["H", "2i", 0.4762, 0.3554, 0.4788], ["H", "2i", 0.4691, 0.8843, 0.906], ["S", "2i", 0.3851, 0.0289, 0.7397], ["S", "2i", 0.4491, 0.2558, 0.2625], ["I", "2i", 0.0661, 0.2502, 0.8775], ["I", "2i", 0.0922, 0.6867, 0.781], ["I", "2i", 0.4262, 0.5934, 0.1589]], "relaxed_in": "r²SCAN+rVV10", "before_relaxation": {"source": "a measured one from the Crystallography Open Database", "space_group": "P-1", "cell": {"a": 8.183, "b": 9.629, "c": 12.54, "alpha": 104.63, "beta": 101.71, "gamma": 91.51}, "sites": [["Ag", "2i", 0.0847, 0.4552, 0.1014], ["Ag", "2i", 0.2917, 0.5219, 0.9153], ["C", "2i", 0.1375, 0.179, 0.4765], ["C", "2i", 0.1492, 0.0608, 0.3894], ["C", "2i", 0.205, 0.1826, 0.5881], ["C", "2i", 0.2283, 0.9425, 0.4076], ["C", "2i", 0.2607, 0.5909, 0.4588], ["C", "2i", 0.2666, 0.0266, 0.0851], ["C", "2i", 0.2867, 0.0622, 0.6085], ["C", "2i", 0.2988, 0.9447, 0.5193], ["C", "2i", 0.4082, 0.1432, 0.1166], ["C", "2i", 0.4094, 0.6994, 0.4828], ["C", "2i", 0.4377, 0.8696, 0.6697], ["N", "2i", 0.3863, 0.8385, 0.5584], ["H", "2i", 0.0836, 0.2573, 0.46], ["H", "2i", 0.1013, 0.0617, 0.3157], ["H", "2i", 0.1622, 0.6277, 0.4233], ["H", "2i", 0.1657, 0.069, 0.0995], ["H", "2i", 0.1966, 0.2613, 0.6469], ["H", "2i", 0.2349, 0.8641, 0.348], ["H", "2i", 0.2446, 0.5739, 0.5283], ["H", "2i", 0.2505, 0.9777, 0.0064], ["H", "2i", 0.2809, 0.5022, 0.4094], ["H", "2i", 0.2936, 0.959, 0.1294], ["H", "2i", 0.3809, 0.2094, 0.0699], ["H", "2i", 0.4266, 0.7147, 0.4122], ["H", "2i", 0.491, 0.3391, 0.4828], ["H", "2i", 0.4913, 0.9005, 0.9002], ["S", "2i", 0.3818, 0.0337, 0.7372], ["S", "2i", 0.4525, 0.2452, 0.2644], ["I", "2i", 0.0732, 0.2607, 0.8812], ["I", "2i", 0.0995, 0.681, 0.7849], ["I", "2i", 0.4174, 0.5878, 0.1597]]}}, "measured": ["Measured at an unlisted temperature: a = 8.183 Å, b = 9.629 Å, c = 12.540 Å, α = 104.63°, β = 101.71° and γ = 91.51° (Liu et al., Dalton transactions, 2016; COD 7041086). The relaxed volume is 4.4% smaller. In the measured cell, the relaxed fractional coordinates put every atom but H within 0.16 Å of its measured place, and every H within 0.28 Å. A measured place of H is often rough, above all where it was found with X-rays, which hardly see H and put it too near the atom that it is bonded to. One Ag atom's 2 nearest Ag in the measured crystal lie at a mean of 3.19 Å, and in the relaxed one the same atoms lie at a mean of 2.98 Å. Either the calculation or the measurement may be at fault, since published coordinates are often much less sure than the cell."], "notes_on_the_results": {"notes": ["DFT reaches this structure both by itself and after a learned potential has taken the relaxation's first steps. No distortion of lower symmetry was looked for, except any that an order of spins or orbitals brings, so the crystal may be unstable against one.", "Through its 4 I, each Ag shares edges with 3 Ag, and a corner with 1 Ag (Ag–I–Ag 127°). That count leaves out C, N and S.", "The strongest bonds, judged by their lengths, form chains and separate C₁₁H₁₄NS₂ groups, and the shortest contact between those is H–H at 2.34 Å. That joins two of one kind of part, and not parts of different kinds. Between atoms other than H it is C–C at 3.45 Å.", "No moments survive from a start with parallel spins.", "The band gap is indirect, from the zone-boundary point k = (0, 0.5, 0) to the zone-boundary point k = (0.5, −0.5, 0). The least direct gap lies at the zone-boundary point k = (0, 0.5, 0). Here k is in the reciprocal axes of the conventional cell.", "Its band edges weren't searched for again with spin–orbit coupling, so its gap with that may be too wide."]}, "run_times": {"relaxation_and_ground_state": ["The learned potential PET-MAD, first guess at the structure, which DFT may not use (66 atoms): 57 s on 4 vCPUs (AMD EPYC).", "r²SCAN+rVV10 single point, 3 runs (66 atoms, 12 k-points): from 10 s to 21 s (spin-polarised) on 16 vCPUs (AMD EPYC), summing to 51 s.", "r²SCAN+rVV10 relaxation, 3 runs (66 atoms): from 36 s (48 k-points, 2 steps) to 53 s (12 k-points, 12 steps) on 16 vCPUs, summing to 2.3 min.", "r²SCAN+rVV10 single point with band energies, 2 runs (66 atoms, 12 k-points): 36 s (bands at 52 k-points) and 50 s (bands at 82 k-points) on 16 vCPUs (AMD EPYC).", "r²SCAN+rVV10+SOC single point with band energies (66 atoms, 12 k-points, bands at 13 k-points): 52 s on 16 vCPUs (AMD EPYC).", "Together these used 91 vCPU-minutes."]}}